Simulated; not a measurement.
{"formula": "InZrTe2", "space_group": "P-3m1", "property": "plasma frequency and Fermi velocity", "method": {"name": "r²SCAN+rVV10", "program": "The DFT code and BoltzTraP2 26.3.1", "known_error": "In our tests on 28 metals, its plasma frequencies missed the measured ones by 13% in the median and were mostly too high, most of all in the magnets Fe and FeSn, at 1.7 and 2.6 times the measured."}, "notes": ["BoltzTraP2 interpolated the bands from 556 irreducible k-points. The sums over the Fermi surface are at 300 K, without spin–orbit coupling. The plasma frequency is Drude's, unscreened. All electrons are taken to have one mean free path λ, which isn't calculated. Correlations that make electrons heavier are left out."], "values": {"plasma_frequency_eV": 3.64, "rms_fermi_velocity_1e5_m_per_s": 6.04, "resistivity_times_mean_free_path_1e-16_ohm_m2": 23.1, "lowest_plasma_frequency_eV": 2.84, "highest_plasma_frequency_eV": 3.98, "resistivity_times_mean_free_path_along_best_axis_1e-16_ohm_m2": 19.2, "resistivity_times_mean_free_path_along_worst_axis_1e-16_ohm_m2": 39.2}, "structure": {"cell": {"a": 3.968, "c": 8.674}, "sites": [["In", "1a", 0, 0, 0], ["Zr", "1b", 0, 0, 0.5], ["Te", "2d", "1/3", "2/3", 0.2916]], "relaxed_in": "r²SCAN+rVV10", "starting_structure": "a calculated one from the Alexandria database"}, "ground_state": {"method": "r²SCAN+rVV10", "program": "dft", "energy_above_hull_meV_per_atom": 61, "magnetic_order": "none"}, "notes_on_the_results": {"notes": ["The plasma frequency is 3.98 eV in the ab plane and 2.84 along c, with a root mean square of 3.64. On their own k-mesh, these sums have 0.41 states per eV and atom at the Fermi level.", "The resistivity times λ is 19.2 × 10⁻¹⁶ Ω m² in the ab plane and 39.2 along c, with a harmonic mean of 23.1."]}, "run_times": {"this_property": ["r²SCAN+rVV10 single point with band energies, 2 runs (4 atoms, 450 k-points): 14 s (bands at 100 k-points) and 14 s (bands at 202 k-points) on 4 vCPUs (AMD EPYC).", "r²SCAN+rVV10 single point with band energies, 3 runs (4 atoms, 450 k-points): from 9 s (bands at 320 k-points) to 11 s (bands at 556 k-points) on 16 vCPUs (AMD EPYC), summing to 29 s.", "BoltzTraP2, band interpolation and Boltzmann transport, 3 runs (4 atoms, 4 bands): from 5 s (100 irreducible k-points) to 5 s (556 irreducible k-points) on 4 vCPUs (AMD EPYC), summing to 15 s.", "Together these used 11 vCPU-minutes."]}}